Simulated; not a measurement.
{"material": "amorphous Si₄₀C₃₅N₂₅ at 2.489 g/cm³", "family": "covalent amorphous films", "design": {"base": "Si", "second": "N", "second_percent": 25, "third": "C", "third_percent": 35, "fourth": null, "fourth_percent": 0, "packing": 87}, "nominal_atomic_percent": {"C": 35.0, "N": 25.0, "Si": 40.0}, "method": "One cell of this glass, which learned potentials quenched from the melt and DFT then relaxed. One cell's values scatter about the glass's. Springs hindered gas molecules from forming while it was hot, and where there is Si they also hinder any O from bonding to C or H. The density is an input. So fast a quench leaves far more dangling bonds than a real film has, and the composition may really crystallise or unmix. VASP then calculated the cells in r²SCAN+rVV10 at one k-point, without spin. A cell counts as relaxed if no force is over 0.15 eV/Å. A learned potential proposes how the ions follow a strain or a field, and directions in which it slides are pinned. That can leave one cell's modulus a fifth too high. The moduli are Voigt's averages, an upper bound. Neighbours are counted within 0.4 Å of the sum of their covalent radii but not across four-membered rings, and their means are over the atoms other than hydrogen. The mean bond length averages each kind of bond's median, and leaves out bonds to hydrogen. The formation energy is from the elements' crystals and molecules, whose runs had their own cutoff and k-meshes, with no correction. The electrons' responses are plain r²SCAN's. The spectrum is of independent electrons on a finer mesh, with the empty bands raised by HSE06's shift. The index is at 633 nm, from ε∞ in a finite field, with that spectrum's dispersion. A defect's absorption can pull a cell's index below √ε∞.", "check_against_measurements": {"summary": "Against measurements on deposited films, at their measured densities, this method's mean error, and its root-mean-square error in a change, were: Young's modulus 15% high and 31% (9 cases, and 4 with no value); index 31% high and 76% (10 cases, and 7 with no value); dielectric constant κ 4% low and 23% (13 cases, and 1 with no value). Over amorphous materials of all sorts, they were 1% high and 2% for 50 bond lengths, and 1% high and 13% for 53 coordination numbers. The index did no better than predicting no change. No formation energy or thermal conductivity was compared.", "properties": {"Young's modulus": {"bar": "missed, with an error in a change of 31%, against a bar of 22% and 143% for predicting no change", "least_change_taken_as_resolved": "37%"}, "dielectric constant κ": {"bar": "missed, with an error in a change of 23%, against a bar of 15% and 40% for predicting no change", "least_change_taken_as_resolved": "27%"}, "mean bond length": {"bar": "missed, with an error in a change of 2.7% among films, against a bar of 2% and 22% for predicting no change", "least_change_taken_as_resolved": "4%"}, "mean coordination number": {"bar": "missed, with an error in a change of 13% (15% among films), against a bar of 10% and 69% for predicting no change", "least_change_taken_as_resolved": "17%"}}, "failed": {"refractive index": "an error in a change of 76%, against a bar of 3.5% and 18% for predicting no change"}}, "atoms_in_the_cell": {"C": 36, "N": 26, "Si": 41}, "density_g_per_cm3": 2.489, "youngs_modulus_gpa": 206.589, "mean_coordination": 3.456, "mean_bond_length_angstrom": 1.797, "formation_energy_ev_per_atom": -0.159, "pressure_gpa": -8.855, "bulk_modulus_gpa": 124.417, "shear_modulus_gpa": 84.442, "hse06_gap_between_levels_at_gamma_ev": 1.068, "failures": ["It gave no response to a field. Its ε∞ was very uneven or far too large, as a level in the gap can make it, and is left out."], "structure_from_the_learned_potential": {"cubic_cell_side_angstrom": 10.913, "positions_angstrom": {"C": [[3.138, 3.852, 10.535], [10.552, 10.136, 10.542], [10.452, 5.69, 3.785], [2.657, 5.565, 1.809], [5.135, 7.818, 8.159], [6.71, 10.4, 2.036], [8.225, 2.611, 10.138], [8.327, 5.417, 0.027], [1.185, 2.378, 9.832], [10.665, 10.692, 7.305], [0.158, 10.337, 6.002], [6.4, 1.174, 8.182], [4.22, 8.506, 1.056], [1.779, 3.266, 10.696], [0.586, 0.36, 8.303], [0.398, 7.756, 8.852], [7.658, 7.904, 5.246], [6.595, 0.706, 2.341], [5.015, 9.113, 8.236], [5.772, 3.649, 1.927], [5.41, 7.841, 0.475], [5.316, 6.515, 10.89], [9.985, 7.584, 9.215], [5.092, 1.607, 10.823], [7.473, 9.89, 9.826], [9.117, 5.132, 3.735], [8.518, 8.468, 1.439], [7.156, 6.861, 5.795], [8.265, 8.984, 4.681], [8.04, 5.624, 2.939], [8.992, 1.647, 9.579], [3.513, 8.078, 2.159], [1.811, 1.239, 4.271], [4.764, 0.316, 10.52], [1.259, 5.313, 1.748], [9.257, 10.195, 7.649]], "N": [[9.619, 10.736, 2.55], [5.791, 1.606, 6.906], [8.93, 4.177, 6.389], [2.35, 6.575, 4.436], [1.757, 3.796, 4.508], [2.784, 8.13, 6.882], [7.721, 5.684, 8.461], [2.995, 5.544, 8.19], [5.043, 5.888, 3.813], [0.421, 2.017, 1.875], [0.492, 8.387, 2.079], [0.497, 2.77, 6.797], [2.675, 9.684, 9.513], [3.125, 0.024, 6.614], [10.633, 4.99, 8.655], [2.175, 9.34, 4.305], [2.313, 10.575, 1.578], [4.347, 2.471, 5.141], [5.59, 4.061, 9.257], [3.218, 2.352, 2.334], [8.583, 2.608, 2.005], [0.669, 5.577, 6.447], [3.249, 2.542, 7.854], [6.141, 4.513, 6.218], [7.206, 2.834, 4.392], [9.996, 2.334, 4.351]], "Si": [[3.447, 10.082, 0.213], [1.083, 5.363, 4.775], [8.719, 6.576, 1.487], [9.252, 5.868, 9.316], [5.457, 5.987, 5.536], [1.524, 2.016, 8.068], [1.894, 1.204, 2.346], [3.919, 6.731, 7.286], [5.849, 10.495, 9.154], [10.187, 9.468, 1.341], [6.977, 9.111, 0.554], [4.334, 2.864, 1.103], [3.798, 3.962, 8.817], [4.07, 1.577, 6.663], [9.857, 1.614, 2.697], [8.801, 3.56, 4.717], [8.99, 3.683, 0.59], [9.161, 9.264, 9.391], [6.637, 5.429, 9.876], [0.668, 2.491, 5.04], [10.543, 4.274, 7.081], [3.298, 9.617, 7.805], [8.091, 0.463, 8.513], [0.964, 9.584, 9.345], [10.908, 6.618, 2.218], [0.51, 3.664, 1.091], [6.333, 2.493, 9.625], [10.739, 1.055, 9.891], [8.279, 9.634, 2.917], [3.699, 5.468, 0.351], [5.978, 2.868, 5.642], [3.025, 2.658, 4.066], [1.849, 10.727, 5.317], [3.527, 6.481, 3.108], [2.021, 9.105, 2.524], [9.396, 9.73, 5.862], [2.357, 8.011, 5.271], [1.107, 6.046, 8.087], [7.602, 5.271, 6.803], [6.976, 2.486, 2.651], [6.284, 5.083, 2.838]]}}, "structure_relaxed_by_dft": {"cubic_cell_side_angstrom": 10.913, "positions_angstrom": {"C": [[3.231, 3.716, 10.586], [10.554, 10.119, 10.55], [10.443, 5.675, 3.745], [2.65, 5.551, 1.858], [5.214, 7.643, 8.324], [6.685, 10.598, 1.883], [8.272, 2.666, 10.116], [8.32, 5.483, 0.015], [1.21, 2.361, 9.836], [10.685, 10.669, 7.329], [0.151, 10.336, 6.017], [6.398, 1.179, 8.226], [4.158, 8.484, 1.075], [1.824, 3.19, 10.737], [0.616, 0.342, 8.309], [0.404, 7.724, 8.831], [7.633, 7.978, 5.236], [6.345, 0.982, 1.62], [5.049, 9.003, 8.283], [5.756, 3.789, 1.899], [5.36, 7.833, 0.507], [5.301, 6.492, 0.078], [10.0, 7.552, 9.19], [5.487, 1.389, 0.359], [7.516, 9.889, 9.784], [9.083, 5.133, 3.698], [8.431, 8.554, 1.435], [7.164, 6.901, 5.784], [8.163, 9.092, 4.664], [8.008, 5.678, 2.954], [9.019, 1.662, 9.584], [3.462, 8.091, 2.183], [1.814, 1.228, 4.272], [4.852, 0.195, 10.581], [1.238, 5.376, 1.708], [9.281, 10.194, 7.677]], "N": [[9.585, 10.806, 2.531], [5.808, 1.618, 6.931], [8.967, 4.157, 6.319], [2.301, 6.569, 4.453], [1.756, 3.781, 4.516], [2.784, 8.085, 6.896], [7.789, 5.61, 8.395], [2.954, 5.499, 8.243], [5.022, 5.979, 3.844], [0.435, 2.05, 1.88], [0.432, 8.43, 2.109], [0.496, 2.721, 6.802], [2.664, 9.624, 9.523], [3.136, 10.909, 6.624], [10.658, 4.936, 8.669], [2.159, 9.329, 4.322], [2.301, 10.588, 1.582], [4.35, 2.449, 5.157], [5.59, 4.049, 9.269], [3.247, 2.335, 2.357], [8.628, 2.698, 1.985], [0.656, 5.54, 6.446], [3.257, 2.518, 7.858], [6.191, 4.52, 6.128], [7.202, 2.756, 4.326], [10.001, 2.334, 4.326]], "Si": [[3.494, 10.071, 0.192], [1.066, 5.342, 4.771], [8.668, 6.678, 1.472], [9.265, 5.825, 9.304], [5.431, 6.019, 5.583], [1.561, 1.986, 8.061], [1.906, 1.208, 2.347], [3.924, 6.722, 7.389], [5.813, 10.437, 9.176], [10.115, 9.507, 1.365], [6.859, 9.27, 0.517], [4.397, 2.789, 1.129], [3.81, 3.923, 8.85], [4.085, 1.546, 6.678], [9.862, 1.649, 2.671], [8.785, 3.523, 4.656], [9.017, 3.738, 0.554], [9.167, 9.244, 9.386], [6.578, 5.556, 9.755], [0.669, 2.466, 5.032], [10.548, 4.228, 7.082], [3.36, 9.553, 7.828], [8.071, 0.431, 8.595], [0.97, 9.54, 9.373], [10.885, 6.682, 2.222], [0.523, 3.658, 1.068], [6.387, 2.485, 9.721], [10.735, 1.045, 9.904], [8.115, 9.804, 2.845], [3.785, 5.33, 0.471], [5.993, 2.839, 5.614], [3.032, 2.643, 4.079], [1.868, 10.72, 5.339], [3.485, 6.529, 3.145], [1.982, 9.137, 2.532], [9.35, 9.758, 5.874], [2.312, 7.999, 5.299], [1.127, 5.991, 8.084], [7.66, 5.261, 6.724], [6.97, 2.534, 2.521], [6.238, 5.164, 2.868]]}}, "run_times": ["melt and quenches on learned NEPs in LAMMPS, and an anneal on PET-MAD-S 1.6, 6 runs (97 to 103 atoms): 5,422 to 5,824 s each on 4 vCPUs (AMD EPYC).", "r²SCAN+rVV10 relaxation in VASP, 6 runs (97 to 103 atoms): 426 to 1,822 s each on 16 vCPUs (AMD EPYC).", "r²SCAN response to a field in VASP, 4 runs (97 to 103 atoms): 1,480 to 3,195 s each on 16 vCPUs (AMD EPYC).", "r²SCAN+rVV10 force constants in VASP, 4 runs (97 to 103 atoms): 684 to 1,531 s each on 16 vCPUs (AMD EPYC).", "r²SCAN+rVV10 elastic constants in VASP, 6 runs (97 to 103 atoms): 745 to 1,542 s each on 16 vCPUs (AMD EPYC).", "HSE06 levels in VASP, 4 runs (97 to 103 atoms): 94 to 110 s each on 16 vCPUs (AMD EPYC).", "r²SCAN optical spectrum in VASP, 4 runs (97 to 103 atoms): 305 to 477 s each on 16 vCPUs (AMD EPYC).", "r²SCAN response to a field in VASP (again, by damped steps, as the Born charges had missed their sum rule), with no result: 17,952 s on 16 vCPUs (AMD EPYC).", "r²SCAN response to a field in VASP (again, by damped steps, as the Born charges had missed their sum rule) (103 atoms): 9,329 s on 16 vCPUs (AMD EPYC)."]}